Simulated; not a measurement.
{"film": "amorphous In–Zn oxide (In:Zn = 1:5)", "defect": "one added H", "method": "Plane-wave PAW DFT in VASP 6.6.1, with the potentials In_d, Ga_d_GW, Zn, O and H, at 450 eV, in a periodic amorphous cell of about 72 metal atoms, made self-consistent at the one k-point (¼, ¼, ¼). Each run begins with a rough one in PBEsol, which in a charged cell gives a BRMIX warning, as it starts from neutral atoms. Every run is a single point at a structure that r²SCAN relaxed in our DFT code, in a cell that a learned potential had quenched. A defect's structure is a minimum from a search about one site. It needn't be the lowest there, nor its charge the stable one. The cell has one defect for about 100 O, and a uniform background cancels any charge. Its O are matched to the perfect film's by the least movement, which also names any vacant site, and a distance from the defect is from the nearest of that site and its H. r²SCAN and LAK are meta-GGAs, and HSE06 is a screened hybrid. A shift is a core electron's binding energy, as XPS sees it, less its element's mean in the perfect cell. An initial-state shift has no hole, and is that of the depth of r²SCAN's 1s level, for the metals too. A shift with the hole comes from the cost in total energy of taking an electron from one atom's O 1s, In 3d, Ga 2p or Zn 2p shell and out of the cell, while the valence electrons relax, without spin, and the atoms and the other core electrons are held. That cost less the 1s level's depth is set against its mean over eight O, or two atoms of that metal, drawn at random from the perfect cell, and the difference is added to the initial-state shift. A defect's cell is aligned with the perfect one on the levels of the half of the atoms that lie furthest from the defect. The atoms described are any hydroxyl's O, the nearest metal to any H on metal and, where electrons are trapped, the nearby metal or pair of metals whose spheres gain most s electrons in r²SCAN. Beside an H, those must also match the metals that hold the electrons in our DFT code. If that leaves no O or no metal, the most changed one is added, which is that within 4 Å whose 1s level the defect moves most, up or down. In, Ga and Zn count as bonded to O within 2.65, 2.35 and 2.5 Å, and to H within 2.45, 2.2 and 2.25, and H to O within 1.3.", "film's_making": "The film is modelled by 6 cubic, periodic and stoichiometric cells of 150 atoms, with no surface and no hydrogen of their own. A learned potential cooled each from a melt, at 30 K/ps from 1,900 to 700 K, at no pressure. Most compositions were cooled more slowly, but those like this one then tend to crystallise. 2 more of this film's cells were dropped for beginning to crystallise. r²SCAN relaxed the cells to zero pressure, though a cube keeps a shear stress of about 1 GPa, and aged them: it put a vacancy (neutral, and +2) or a proton at each O, or a hydride beside each metal atom, relaxed, undid that and relaxed again, and kept any form that was over 0.04 eV lower with no O–O or metal–metal bond. A wider search can still find lower ones. A sputtered or ALD film isn't made so, and its structure may differ.", "known_errors": "An initial-state shift can have the wrong sign beside a defect: in our first 450 or so defects, r²SCAN's hole added 0.4 to 1.0 eV at a hydroxyl, and took 0.3 to 1.0 eV from a metal with trapped electrons, 0.2 ± 0.1 from a hydride's metal and 0.1 ± 0.2 from an O beside a vacancy. Beside a charged defect that was alone, with no free carriers, the shifts would be roughly 0.2 eV higher for each positive charge and lower for each negative one, which can be 100% of them, and that isn't added. The few drawn atoms leave the zero of the shifts with a hole unsure by about 0.04 eV, or 8% of a shift of 0.5 eV. In five defects' cells, a cutoff of 600 eV or four k-points moved r²SCAN's shifts by at most 0.01 eV, or 2% of their mean size. Between gases, such shifts were within about 5% of those of PySCF with all electrons, though each metal had only two or three gases. No larger cell was tried, and no second code has repeated a film.", "lab_check": "Against hydroxyls' measured O 1s shifts in eight crystalline hydroxides and oxyhydroxides, r²SCAN's were 14% (0.16 eV) off on average, mostly too small, which passes our bar of 25%. LAK's and HSE06's were 12% off. In amorphous InGaZnO₄, ZnGa₂O₄ and ZnAl₂O₄, seven separations of O 1s from a metal's line, less the same in that metal's own oxide, were 92% (0.23 eV) off in r²SCAN, which misses that bar, though the sources themselves scatter by 0.1 to 0.3 eV. The shifts of metal–metal bonds in GaSe and InSe had the right sign and were 33% too small, but are too few for a test. No shift at a vacancy or a hydride was checked.", "series": "XPS shifts: added H atoms in amorphous In–Zn oxide (In:Zn = 1:5)", "cell": {"name": "cell 3, site 78", "atoms_with_no_defect": "In12 Zn60 O78", "side_Å": 12.24, "film's_density_g/cm³": 5.92}, "charge": "+1", "hydrogen_is": "a hydroxyl", "atoms_within_4_Å_of_the_defect_or_described_below,_by_their_numbers_in_this_cell,_xyz_in_Å": "H 150: 0.00 0.00 0.00; O 129: 0.61 0.76 0.00; O 138: -0.81 -2.10 0.31; Zn 70: -0.91 2.02 -0.84; Zn 62: 1.84 0.35 -1.54; O 104: -1.96 0.52 -1.47; Zn 54: 1.20 -2.27 0.11; Zn 56: -1.87 -0.92 1.59; In 3: 1.48 0.31 2.29; O 105: -0.48 -0.25 2.71; O 78: 1.73 -1.62 -1.72; Zn 12: -1.94 -2.04 -1.33; O 89: 2.16 -1.70 1.72; O 109: -3.15 0.47 1.20; Zn 34: -3.69 0.22 -0.66; Zn 46: -0.85 1.44 3.49; Zn 30: 3.23 2.10 0.38; O 135: -0.08 3.31 -2.06; O 92: -1.38 -1.84 -3.18; O 108: -2.25 3.24 -0.14; O 115: 3.69 0.93 -1.09; O 119: 1.96 1.35 -3.18; Zn 27: 0.61 -2.11 -3.32", "about_this_form": ["A wider search in r²SCAN has since found a lower form at this site and charge."], "atoms": [{"line": "O 1s of atom 129", "is": "a hydroxyl's O", "neighbours_(and_how_many_O_each_metal_has)": "Zn at 2.01 Å (4 O), Zn at 2.14 Å (4 O), In at 2.49 Å (6 O); H at 0.976 Å", "from_the_defect_Å": 0.98, "in_the_perfect_film": "Zn at 1.95 Å (4 O), Zn at 2.03 Å (4 O), Zn at 2.16 Å (4 O), In at 2.25 Å (6 O)", "moved_from_there_Å": 0.4, "initial-state_shift_in_r²SCAN_eV": 1.26, "of_which_the_change_from_the_perfect_film_eV": 1.36, "shift_with_the_hole_eV": {"r²SCAN": 1.88, "LAK": 2.08, "HSE06": 1.95}}, {"line": "In 3d of atom 3", "is": "the most changed metal within 4 Å", "neighbours": "O at 2.02, 2.08, 2.20, 2.24, 2.26 and 2.49 Å; nearest metal Zn at 2.85 Å", "from_the_defect_Å": 2.74, "in_the_perfect_film": "O at 2.06, 2.09, 2.20, 2.25, 2.30 and 2.31 Å; nearest metal Zn at 2.85 Å", "moved_from_there_Å": 0.11, "initial-state_shift_in_r²SCAN_eV": -0.15, "of_which_the_change_from_the_perfect_film_eV": 0.19, "shift_with_the_hole_eV": {"r²SCAN": -0.17, "LAK": -0.16, "HSE06": -0.14}}], "other_atoms_within_4_Å": {"columns": "the atom (and its neighbours), its distance from the defect in Å, its initial-state shift in r²SCAN, and the change in that from the perfect film, in eV", "rows": ["O 138 (Zn4) 2.27 0.30 0.10", "Zn 70 (4 O) 2.37 -0.10 0.15", "Zn 62 (4 O) 2.42 0.30 0.18", "O 104 (Zn3, was Zn4) 2.51 -0.57 0.05", "Zn 54 (4 O) 2.57 0.21 0.10", "Zn 56 (4 O) 2.62 -0.13 0.10", "O 105 (InZn2) 2.76 -0.36 0.06", "O 78 (InZn3) 2.93 0.79 0.04", "Zn 12 (4 O, was 5 O) 3.11 0.01 0.03", "O 89 (In3Zn) 3.24 0.17 0.06", "O 109 (Zn4) 3.41 0.13 0.10", "Zn 34 (4 O) 3.75 -0.16 -0.01", "Zn 46 (4 O) 3.87 -0.29 0.04", "Zn 30 (4 O) 3.87 0.07 0.15", "O 135 (Zn4) 3.90 -0.02 0.12", "O 92 (Zn4) 3.93 -0.04 0.02", "O 108 (Zn4) 3.95 -0.16 0.06", "O 115 (InZn3) 3.96 0.28 0.19", "O 119 (Zn4) 3.97 0.15 0.12", "Zn 27 (4 O) 3.98 0.07 0.01"]}, "initial-state_shifts_in_r²SCAN_of_the_cell's_77_O_other_than_a_hydroxyl's": {"mean_change_from_the_perfect_film_of_the_11_within_4_Å_eV": 0.08, "greatest_eV": {"here": 0.79, "at_the_same_sites_in_the_perfect_film": 0.75}, "number_over_+0.8_eV": {"here": 0, "at_the_same_sites_in_the_perfect_film": 0}}, "rough_addition_to_the_shifts_beside_the_defect_if_it_were_alone,_with_no_background_or_free_carriers,_as_a_point_charge_in_the_film's_calculated_static_permittivity_eV": 0.23, "mean_seconds_for_one_hole_on_16_vCPUs,_with_the_last_two_starting_from_r²SCAN's_orbitals": {"the start in PBEsol": 153, "r²SCAN": 244, "LAK": 342, "HSE06": 1700}, "run_times": ["r²SCAN ground state, with core levels and field gradients, in VASP, 2 runs (150 to 151 atoms): 383 to 733 s each on 16 vCPUs (AMD EPYC).", "single points with a core hole in r²SCAN, then LAK, then HSE06, in VASP, 2 runs (151 atoms): 1,797 to 3,086 s each on 16 vCPUs (AMD EPYC).", "LAK ground state, with core levels and field gradients, in VASP (151 atoms): 457 s on 16 vCPUs (Intel Xeon).", "HSE06 ground state, with core levels and field gradients, in VASP (151 atoms): 2,054 s on 16 vCPUs (AMD EPYC)."]}